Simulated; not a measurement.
{"formula": "C28H34CoN4O12", "space_group": "P-1", "property": "refractive index and optical absorption", "method": {"name": "r²SCAN+rVV10 by independent particles, moved to HSE06's gap, without excitons, local fields, phonons or spin–orbit coupling", "program": "dft", "known_error": "We have no test on magnets, and in our tests on 54 other crystals with direct gaps over 1.2 eV, it missed the refractive index measured below the gap by 3% on average."}, "notes": ["The onsets share the error of HSE06's gap. In our tests on 44 magnetic insulators of 3d metals, HSE06 missed the measured gap, mostly an edge of absorption, by 0.7 eV on average, and was usually too wide.", "The remaining notes are on the crystal's structure and ground state.", "Without a U, the gap in r²SCAN+rVV10 of a compound with moments on an open d shell can be several times too narrow.", "r²SCAN+rVV10 can choose the wrong magnetic order, or give one to a crystal that really has none."], "caution": "Some of these results are doubtful; see the notes after them.", "values": {"refractive_index_at_long_wavelengths": 1.68, "electronic_permittivity": 2.84, "refractive_index_at_589_nm": 1.71, "refractive_index_at_589_nm_by_polarisation": {"at 23° from c": 1.6, "at 10° from a": 1.67, "at 37° from b": 1.87}, "birefringence_at_long_wavelengths": 0.243, "birefringence_at_589_nm": 0.269, "abbe_number": 31, "onset_of_direct_absorption_at_1_per_μm_eV": 3.81, "onset_above_band_gap_eV": 0.19, "onset_of_direct_absorption_at_10_per_μm_eV": 5.51, "direct_absorption_at_589_nm_per_μm": 0, "efficiency_of_an_ideal_solar_cell_0.5_μm_thick_by_direct_absorption_percent": 0.3}, "structure": {"cell": {"a": 8.022, "b": 9.618, "c": 9.839, "alpha": 99.92, "beta": 92.05, "gamma": 106.54}, "sites": [["N", "2i", -0.0018, 0.4072, 0.7742], ["N", "2i", 0.1473, 0.8468, -0.0002], ["H", "2i", 0.0383, 0.3341, 0.1102], ["H", "2i", 0.0418, 0.7004, 0.2792], ["H", "2i", 0.0708, 0.5248, 0.2462], ["H", "2i", 0.0584, 0.864, 0.4855], ["H", "2i", 0.0944, 0.9628, 0.3761], ["H", "2i", 0.0852, 0.3674, 0.5219], ["H", "2i", 0.1063, 0.0214, 0.7672], ["H", "2i", 0.1758, 0.1902, 0.8511], ["H", "2i", 0.2337, 0.6282, 0.6184], ["H", "2i", 0.3245, 0.8811, 0.6178], ["H", "2i", 0.3449, 0.0167, 0.113], ["H", "2i", 0.3886, 0.3895, 0.1736], ["H", "2i", 0.4527, 0.6012, 0.003], ["H", "2i", 0.4476, 0.134, 0.8786], ["H", "2i", 0.45, 0.0151, 0.3592], ["H", "2i", 0.4511, 0.3484, 0.7259], ["H", "2i", 0.4785, 0.8186, 0.709], ["Co", "1a", 0, 0, 0], ["C", "2i", 0.0956, 0.7056, 0.935], ["C", "2i", 0.1337, 0.2032, 0.2804], ["C", "2i", 0.1451, 0.456, 0.8585], ["C", "2i", 0.186, 0.4293, 0.4669], ["C", "2i", 0.2025, 0.6138, 0.9304], ["C", "2i", 0.2274, 0.3598, 0.3417], ["C", "2i", 0.2701, 0.5769, 0.5218], ["C", "2i", 0.3091, 0.9014, 0.0638], ["C", "2i", 0.3578, 0.4427, 0.2716], ["C", "2i", 0.3686, 0.6711, 1.0008], ["C", "2i", 0.4021, 0.6571, 0.4519], ["C", "2i", 0.4228, 0.8172, 0.0682], ["C", "2i", 0.4449, 0.5886, 0.326], ["C", "2i", 0.4582, 0.8745, 0.6244], ["O", "2i", 0.0233, 0.1268, 0.3487], ["O", "2i", 0.1103, 0.8722, 0.3976], ["O", "2i", 0.1619, 0.0858, 0.856], ["O", "2i", 0.166, 0.1536, 0.1596], ["O", "2i", 0.2351, 0.3749, 0.8808], ["O", "2i", 0.4956, 0.7991, 0.4966]], "relaxed_in": "r²SCAN+rVV10", "starting_structure": "a measured one from the Crystallography Open Database"}, "ground_state": {"method": "r²SCAN+rVV10", "program": "dft", "energy_above_hull_meV_per_atom": 162, "magnetic_order": "ferromagnetic", "kind_of_order_is_decided_in_this_method": false}, "notes_on_the_results": {"notes": ["Every transition is moved up by 1.90 eV, which makes the least direct gap 3.62 eV, as in HSE06. That is also its band gap, to within 0.02 eV.", "The transition across r²SCAN+rVV10's least direct gap, at Γ, is forbidden or nearly so: its Kane energy 2|p|²/m is under 0.01 eV. The first transition at that point whose mean Kane energy is 1 eV or more lies 2.28 eV higher.", "Some polarisation reaches 1 per μm at 3.77 eV, and each has done so by 5.07 eV. But they don't all reach it at once until 5.30 eV.", "Up to 11 eV, the mean ε₂, smoothed by 0.1 eV, has 5 peaks, of which the lowest in energy and the most prominent are 0.36 at 4.8 eV, 3.5 at 5.9 eV, 3.8 at 7.3 eV and 1.5 at 9.0 eV.", "The mean indices, the absorption, its onsets and the efficiency are from n and k averaged over the three principal polarisations, whose permittivities are the eigenvalues of the complex tensor. The electronic permittivity is the mean of those eigenvalues in the static limit, and so needn't be the mean index squared.", "The shift exceeds the gap that it corrects, so the strength of the absorption near the edge is uncertain. Where that absorption is strong, the index is uncertain too, even at long wavelengths. In a magnet one shift for all transitions is crude, and those within an ion's own shell, which colour many such crystals, are missing.", "The remaining notes are on the crystal's structure and ground state.", "Its volume ends 5% smaller than in the measured structure from which it began. The calculation leaves out thermal and zero-point expansion.", "The magnetic order is undecided, since the lowest states are too close to rank with confidence. The spins lie 8.0 Å or more apart and hardly couple, so they would be paramagnetic at all but the lowest temperatures."]}, "run_times": {"this_property": ["HSE06 single point with band energies (79 atoms, 12 k-points, bands at 7 k-points, spin-polarised): 2.0 min on 32 vCPUs (AMD EPYC).", "r²SCAN+rVV10 single point with independent-particle optics (79 atoms, 64 k-points, 314 bands, k·p interpolation between the k-points, spin-polarised): 5.2 min on 16 vCPUs (AMD EPYC).", "r²SCAN+rVV10 single point with independent-particle optics (79 atoms, 64 k-points, 1 k-point for the optics, 105 empty bands, spin-polarised): 3.8 min on 16 vCPUs (AMD EPYC).", "Together these used 3.5 vCPU-hours."]}}